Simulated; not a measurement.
{"formula": "Tl2Pb2USe6", "space_group": "C2/m", "property": "refractive index and optical absorption", "method": {"name": "r²SCAN+rVV10 by independent particles, moved to HSE06's gap, without excitons, local fields, phonons or spin–orbit coupling", "program": "dft", "known_error": "In our tests on 54 crystals with direct gaps over 1.2 eV, it missed the refractive index measured below the gap by 3% on average, while Abbe numbers were about a quarter too high, and absorption near the edge was often only half the measured."}, "notes": ["The onsets share the error of HSE06's gap. In our three tests on gaps that end in an empty f level, HSE06 without spin–orbit coupling lay 0 to 1.1 eV above the measured optical gap.", "The remaining notes are on the crystal's structure and ground state.", "Without spin–orbit coupling, the gap in r²SCAN+rVV10 of a compound of Pb, Bi or Po can be far wider than the real one, as it is in PbTe and Bi₂Te₃.", "With spin–orbit coupling a gap in r²SCAN+rVV10 is usually too narrow, so it needn't be nearer the real one than the gap without."], "caution": "Some of these results are doubtful; see the notes after them.", "structure": {"cell": {"a": 7.428, "b": 12.755, "c": 7.798, "beta": 109.62}, "sites": [["Tl", "4g", 0, 0.1735, 0], ["Pb", "4h", 0, 0.3299, 0.5], ["U", "2c", 0, 0, 0.5], ["Se", "4i", 0.2189, 0, 0.2845], ["Se", "8j", 0.2253, 0.1486, 0.7133]], "relaxed_in": "r²SCAN+rVV10", "starting_structure": "a calculated one from the Alexandria database"}, "values": {"refractive_index_at_long_wavelengths": 2.95, "electronic_permittivity": 8.68, "refractive_index_at_589_nm": 3.5, "refractive_index_at_589_nm_by_polarisation": {"nearly perpendicular to the ab plane": 3.23, "at 7° from a": 3.47, "along b": 3.77}, "birefringence_at_long_wavelengths": 0.254, "birefringence_at_589_nm": 0.547, "abbe_number": null, "onset_of_direct_absorption_at_1_per_μm_eV": 2.23, "onset_above_band_gap_eV": 0.4, "onset_of_direct_absorption_at_10_per_μm_eV": 2.41, "direct_absorption_at_589_nm_per_μm": 0.43, "efficiency_of_an_ideal_solar_cell_0.5_μm_thick_by_direct_absorption_percent": 16.4}, "ground_state": {"method": "r²SCAN+rVV10", "program": "dft", "energy_above_hull_meV_per_atom": 60, "magnetic_order": "none"}, "notes_on_the_results": {"notes": ["Every transition is moved up by 0.94 eV, which makes the least direct gap 1.90 eV, as in HSE06. The band gap in HSE06 is 1.83 eV, and without phonons nothing is absorbed between the two.", "The transition across r²SCAN+rVV10's least direct gap, at Γ, is forbidden or nearly so: its Kane energy 2|p|²/m is under 0.01 eV. The first transition at that point whose mean Kane energy is 1 eV or more lies 2.17 eV higher.", "Direct absorption that is under 1 per μm, but can still matter in a thick piece, begins at the least direct gap of 1.90 eV.", "The polarisations' onsets lie close together: their spread, from where one reaches 1 per μm to where all do, is 0.06 eV.", "Up to 9 eV, the mean ε₂, smoothed by 0.1 eV, has peaks of 9.8 at 3.0 eV and 19 at 4.9 eV.", "Light of 589 nm lies above the direct gap, so the index there is the real part of a complex one, which we haven't tested and which can change fast with the wavelength. The mean index rises by 0.3994 from 656 to 486 nm, for an Abbe number of 6.3, which doesn't count, since the crystal absorbs at or near those wavelengths.", "Sunlight (AM1.5G) offers 18.9 mA/cm² above the band gap of 1.83 eV, of which a film 500 nm thick on a mirror, with no reflection at its front, absorbs 11.8 by direct transitions. With only the radiative loss of a perfect absorber with that gap, a film's efficiency would be 16.4%.", "With an empty 5f shell, the real absorption can begin far under HSE06's gap. UO₃'s begins about 1 eV under it (Wei et al., Chem. Sci. 16, 6744, 2025), and uranyl salts absorb from 2.5 eV (Skrodzki et al., Sci. Rep. 8, 11629, 2018), though our HSE06 gives UO₂F₂ a gap of 5.0 eV. If p, d or f levels of Tl, Pb and uranium form a band edge, spin–orbit coupling mixes them, which can brighten a weak or forbidden transition, though not one that parity forbids. r²SCAN+rVV10 misplaces the f levels of uranium, so the transitions from or to them are unreliable.", "Spin–orbit coupling, which is left out, narrows the least direct gap by 0.28 eV, and may move the onsets by as much. The absorption at 589 nm could then be much stronger. A solar cell's efficiency could be far from this one."]}, "run_times": {"this_property": ["HSE06 single point with band energies (11 atoms, 45 k-points, bands at 6 k-points): 5.9 min on 16 vCPUs (Intel Xeon).", "r²SCAN+rVV10 single point with independent-particle optics (11 atoms, 100 k-points, 155 bands, k·p interpolation between the k-points): 61 s on 16 vCPUs (Intel Xeon).", "r²SCAN+rVV10 single point with independent-particle optics (11 atoms, 100 k-points, 1 k-point for the optics, 31 empty bands): 34 s on 16 vCPUs (Intel Xeon).", "Together these used 2.0 vCPU-hours."]}}